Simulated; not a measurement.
{"formula": "WMoSe4", "space_group": "P-6m2", "property": "lattice thermal conductivity", "of": {"temperature_K": 300}, "method": {"name": "the phonons' Boltzmann equation with three-phonon, four-phonon and isotope scattering, and wave-like tunnelling between branches, on forces from r²SCAN+rVV10", "program": "The DFT code, phono3py 4.13 and FourPhonon 1.3, with our own scripts for the force constants", "known_error": "In our test of r²SCAN+rVV10 near 300 K on 14 crystals of layers or chains, and none of molecules, it was typically a factor of 1.4 from the measured value, and mostly too high."}, "notes": ["W and Mo are ordered here on sites with like surroundings, over which a real sample may mix them at random. The conductivity is the ordered model's. Scattering by disorder is left out, so the disordered alloy's may be several times lower, above all where it mixes unlike masses.", "The conductivity is a mean over directions, for the perfect lattice as it is at 0 K, whether or not that survives to this temperature.", "The force constants were fitted to the forces in 124 randomly displaced supercells, with Born charges found by perturbation theory with r²SCAN.", "Across weak bonds the value is the least sure: in three layered crystals, other random supercells moved it by 11 to 24%, and the ratio of the best direction to the worst by up to 37%.", "The strongest bonds set the cubic forces' share, which says little of a loosely held atom.", "The carriers' medians are weighted by the heat that each mode carries, and that of the free path needn't be the product of the other two. These medians follow whichever modes still carry the heat, so more scattering can raise them.", "The carriers' speed along a direction is only its part that way, and the figures that name no direction are of the mean.", "Branches are counted from the lowest at each wavevector.", "The phonons' mesh has 2,205 wavevectors, and a listed mode's share of the heat is that of all its equivalent wavevectors together. The modes nearest Γ also stand for the longer waves that the mesh misses, so their shares, and those of the lowest frequencies, depend on the mesh.", "The grains' walls are taken to scatter every phonon.", "Wavevectors q are in the reciprocal axes of the conventional cell.", "The values leave out spin–orbit coupling."], "caution": "The crystal's structure or ground state is in some doubt; see the notes after the results.", "values": {"conductivity_W_per_m_K": 35, "conductivity_by_axis_W_per_m_K": {"a": 52, "b": 52, "c": 1.7}, "isotopically_pure_conductivity_W_per_m_K": 38, "conductivity_in_100_nm_grains_W_per_m_K": 15, "lattice_thermal_diffusivity_mm2_per_s": 19, "isochoric_heat_capacity_MJ_per_m3_K": 1.85, "heat_carriers": {"median_free_path_nm": 140, "median_speed_km_per_s": 2.7, "median_lifetime_ps": 44, "percent_of_heat_capacity_that_carries_half_the_heat": 3.6}, "heat_carriers_along_the_best_direction": {"median_speed_km_per_s": 2.4, "median_lifetime_ps": 43, "percent_of_heat_capacity_that_carries_half_the_heat": 2.2}, "heat_carriers_along_the_worst_direction": {"median_speed_km_per_s": 1.3, "median_lifetime_ps": 100, "percent_of_heat_capacity_that_carries_half_the_heat": 0.09}, "frequency_below_which_heat_is_carried_cm-1": {"50%": 66, "90%": 118}, "percent_of_heat_by_frequency_cm-1": {"0 to 20": 4, "20 to 40": 19, "40 to 60": 21, "60 to 80": 17, "80 to 100": 18, "100 to 120": 13, "120 to 140": 5, "over 140": 3}, "percent_of_heat_by_branch": {"1": 17, "2": 17, "3": 19, "4": 12, "5": 21, "6": 13, "7 to 18": 2}, "modes_that_carry_the_most_heat": [{"branch": 3, "at": "q = (1/21, 0, 1/5)", "equivalent_wavevectors": 12, "frequency_cm-1": 28, "speed_km_per_s": 4.4, "lifetime_ps": 190, "percent_of_heat": 3.0}, {"branch": 3, "at": "q = (1/21, 0, 0)", "equivalent_wavevectors": 6, "frequency_cm-1": 27, "speed_km_per_s": 4.6, "lifetime_ps": 220, "percent_of_heat": 2.3}, {"branch": 5, "at": "q = (2/21, 1/21, 1/5)", "equivalent_wavevectors": 24, "frequency_cm-1": 66, "speed_km_per_s": 3.9, "lifetime_ps": 54, "percent_of_heat": 1.2}, {"branch": 5, "at": "q = (2/21, 1/21, 2/5)", "equivalent_wavevectors": 24, "frequency_cm-1": 66, "speed_km_per_s": 3.8, "lifetime_ps": 53, "percent_of_heat": 1.2}, {"branch": 5, "at": "q = (2/21, 0, 1/5)", "equivalent_wavevectors": 12, "frequency_cm-1": 52, "speed_km_per_s": 4.2, "lifetime_ps": 85, "percent_of_heat": 1.1}, {"branch": 2, "at": "q = (1/21, 0, 1/5)", "equivalent_wavevectors": 12, "frequency_cm-1": 18, "speed_km_per_s": 2.8, "lifetime_ps": 150, "percent_of_heat": 1.0}, {"branch": 5, "at": "q = (2/21, 0, 2/5)", "equivalent_wavevectors": 12, "frequency_cm-1": 52, "speed_km_per_s": 4.1, "lifetime_ps": 81, "percent_of_heat": 1.0}, {"branch": 5, "at": "q = (1/21, 0, 1/5)", "equivalent_wavevectors": 12, "frequency_cm-1": 35, "speed_km_per_s": 3.3, "lifetime_ps": 120, "percent_of_heat": 1.0}], "heat_capacity_weighted_anharmonic_linewidth_percent_of_frequency": 0.26, "cubic_forces_at_classical_thermal_displacements_percent_of_harmonic": 12, "four_phonon_percent_of_heat_carrying_phonons_scattering": 2, "tunnelling_percent_of_conductivity": 0}, "structure": {"cell": {"a": 3.302, "c": 13.122}, "sites": [["W", "1a", 0, 0, 0], ["Mo", "1d", "1/3", "2/3", 0.5], ["Se", "2g", 0, 0, 0.3736], ["Se", "2h", "1/3", "2/3", 0.1269]], "relaxed_in": "r²SCAN+rVV10", "starting_structure": "a calculated one from the Alexandria database"}, "ground_state": {"method": "r²SCAN+rVV10", "program": "dft", "energy_above_hull_meV_per_atom": 1, "magnetic_order": "none"}, "notes_on_the_results": {"notes": ["The conductivity would be 3% higher without four-phonon scattering, and 18% lower in the relaxation-time approximation.", "Our own correction for the longest sound waves, which phono3py's mesh samples poorly, gives 4% of the conductivity.", "A separate calculation of its harmonic spectrum, by frozen waves, found no imaginary mode at its own wavevectors.", "The remaining notes are on the crystal's structure and ground state.", "At its size, the gap in r²SCAN+rVV10 is typically 20 to 40% too narrow, by our tests, and can be under half the real one."]}, "run_times": {"this_property": ["Drawing of randomly displaced supercells: 1 s on 4 vCPUs (Intel Xeon).", "r²SCAN+rVV10 single point, 94 runs: from 8 s (30 atoms, 12 k-points) to 19 s (30 atoms, 20 k-points) on 16 vCPUs (AMD EPYC), summing to 20 min.", "r²SCAN+rVV10 single point, 34 runs: from 12 s (18 atoms, 18 k-points) to 28 s (24 atoms, 15 k-points) on 4 vCPUs, summing to 11 min.", "r²SCAN DFPT permittivity and Born charges with their ground state (6 atoms, 300 k-points, 300-point k-mesh for the density and further k-points of its own for the field's response): 19 s on 16 vCPUs (AMD EPYC).", "phono3py and FourPhonon, phonon Boltzmann transport with three-phonon scattering and randomly sampled four-phonon processes, after a fit of force constants to given forces (6 atoms, 2,205 three-phonon q-points): 5.8 min on 16 vCPUs (AMD EPYC).", "Together these used 7.6 vCPU-hours."]}}